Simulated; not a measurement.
{"material": "amorphous Si₅₆Al₃₈Ca₆ oxide", "nominal_atomic_percent": {"Al": 13.82, "Ca": 2.18, "O": 63.64, "Si": 20.36}, "how_its_cells_were_made": "The learned potential PET-MAD-S 1.6 cooled 6 melts of about 101 atoms (starting temperature 4000 to 4200 K) at 87 to 93 K/ps, with its pressure corrected to DFT's, to 45% of their starting temperature, and then to 300 K in a few ps. VASP, in r²SCAN+rVV10 without spin, then relaxed each glass's atoms and volume at 0 K. Springs kept the hot anions from pairing. So fast a quench leaves more disorder than a real glass has, and the composition may really crystallise or unmix.", "cell": "Number 3 of 6. One cell's values scatter about the glass's.", "atoms_in_the_cell": {"Al": 14, "Ca": 2, "O": 63, "Si": 20}, "structure": {"method": "A learned potential's quench, last relaxed in r²SCAN+rVV10 by our DFT code.", "cubic_cell_side_angstrom": 10.89, "positions_angstrom": {"Al": [[8.19, 9.04, 1.2], [2.39, 0.85, 8.43], [8.56, 4.61, 9.9], [9.25, 1.64, 8.01], [6.57, 6.52, 0.44], [8.79, 0.21, 4.97], [0.92, 5.0, 9.78], [0.33, 1.96, 10.4], [6.9, 0.22, 2.62], [1.95, 6.23, 1.17], [2.06, 7.88, 3.9], [0.63, 3.02, 7.28], [8.94, 9.46, 7.07], [5.0, 2.1, 5.75]], "Ca": [[6.82, 7.84, 8.84], [2.56, 5.22, 6.41]], "O": [[2.31, 8.74, 7.09], [8.73, 0.61, 9.34], [9.2, 5.56, 6.9], [8.29, 7.11, 4.15], [0.84, 10.33, 2.07], [1.29, 7.1, 5.28], [2.7, 4.81, 1.8], [7.28, 2.13, 10.84], [1.4, 3.37, 10.78], [5.93, 8.21, 4.69], [7.32, 9.75, 7.85], [1.23, 1.19, 4.19], [2.33, 6.21, 10.28], [1.74, 9.51, 4.3], [7.28, 5.75, 9.91], [5.8, 0.45, 9.23], [1.62, 3.28, 5.75], [1.39, 9.01, 10.83], [8.42, 3.46, 8.51], [4.16, 7.62, 8.86], [10.04, 5.59, 9.33], [7.12, 8.19, 0.14], [4.9, 9.6, 7.31], [1.46, 0.68, 10.06], [5.23, 0.6, 2.37], [9.11, 0.43, 6.72], [4.42, 3.55, 6.7], [0.53, 6.96, 7.68], [10.62, 9.14, 6.52], [3.27, 2.31, 8.66], [7.19, 6.17, 1.98], [6.03, 1.04, 6.68], [4.68, 1.94, 0.2], [10.77, 2.25, 8.75], [7.2, 4.0, 6.27], [1.45, 7.67, 2.15], [10.09, 10.51, 4.02], [8.14, 9.4, 5.39], [8.95, 7.85, 8.08], [5.56, 5.6, 4.85], [0.45, 3.51, 2.22], [5.63, 2.98, 4.41], [2.81, 2.09, 1.89], [7.38, 9.27, 2.83], [3.96, 5.01, 8.72], [9.94, 1.49, 0.56], [3.35, 10.61, 0.82], [9.74, 5.56, 2.69], [1.42, 1.2, 6.98], [9.24, 4.07, 0.5], [1.26, 4.42, 8.14], [3.64, 7.16, 3.82], [3.08, 10.21, 9.03], [7.75, 4.49, 3.86], [7.64, 0.95, 3.95], [9.88, 8.6, 1.2], [0.38, 5.62, 0.64], [9.79, 2.97, 6.56], [3.54, 1.26, 5.4], [5.72, 3.12, 9.03], [4.85, 6.36, 0.11], [7.89, 10.81, 1.03], [4.22, 7.19, 6.39]], "Si": [[4.85, 7.04, 4.87], [0.55, 8.93, 1.35], [6.48, 4.24, 4.82], [10.32, 4.61, 1.54], [2.37, 10.26, 10.48], [8.22, 5.84, 3.14], [7.46, 8.48, 4.27], [1.95, 3.41, 1.52], [6.04, 10.72, 7.72], [8.52, 1.05, 10.87], [9.89, 6.55, 7.99], [3.83, 8.42, 7.46], [4.05, 1.09, 1.41], [5.88, 1.87, 10.03], [0.91, 8.1, 6.54], [3.89, 6.26, 9.74], [0.74, 10.62, 3.7], [2.03, 1.71, 5.48], [8.63, 4.05, 6.97], [4.32, 3.45, 8.29]]}}, "density": {"method": "The volume that VASP's r²SCAN+rVV10 gave after the learned potential's quench.", "known_error": "It was 4% from the measured density (root mean square) in 45 oxide glasses and dense films.", "g_per_cm3": 2.61}, "thermal_conductivity": {"method": "Calculated by the harmonic theory of Allen and Feldman, in r²SCAN+rVV10 without spin, by our plane-wave PAW DFT code. That relaxed the cell's atoms again at its volume, to 0.003 eV/Å, and found its force constants by perturbation theory, at 500 eV and Γ. They were interpolated to 4×4×4 wavevectors, with the long-ranged forces of the Born charges. A mode's diffusivity sums its couplings to the others by the heat flux, and we gave that sum's delta function a Gaussian's standard deviation of 1.5 meV, which is four spacings of the lower half of the modes. The modes have Bose–Einstein statistics, and the structure is frozen at every temperature. Anharmonicity, the long free paths of sound waves, any electrons' heat and a film's interfaces are left out.", "known_error": "It usually reads low, and it failed its check on films. For about 55 bulk oxide glasses at room temperature, it gave a median 0.8 of the measured value, and 0.65 to 1.1 for eight in ten. About a quarter of those were measured as diffusivities, which we multiplied by our own heat capacities. For 19 oxide and nitride films the median was 0.8 too, but that range was 0.5 to 1.6, and it predicted the changes between one laboratory's films no better than assuming none. In–Zn and In–Ga–Zn oxides read 0.45 to 0.75, and no oxide of Hf or Zr could be checked. Other temperatures are nearly unchecked, and the cold values can be much lower still, as Si₃N₄'s was at 100 K.", "at_300_k_w_per_m_k": 0.941, "along_x_y_and_z_at_300_k_w_per_m_k": [1.1, 0.894, 0.833], "by_temperature_w_per_m_k": {"100 K": 0.43, "150 K": 0.623, "200 K": 0.762, "250 K": 0.864, "300 K": 0.941, "400 K": 1.05, "500 K": 1.11, "600 K": 1.15}}, "dielectric_response": {"method": "Perturbation theory in r²SCAN+rVV10 by our DFT code, on a shifted 2×2×2 mesh, with the ions' part from the harmonic modes at Γ. One soft mode can dominate that part in a cell.", "known_error": "These weren't themselves checked against measurements. In 356 oxide cells both constants were a median 2% above those of a method in VASP, whose static constant erred by about 25% against measured oxides. That one was 1.6 to 1.8 times too high for five of nine films with much La or Zr, and only 0.4 to 0.6 of the four highest measured constants, those of Nb₂O₅, SrTa₂O₆, LaLuO₃ and a bismuth borate.", "electronic_dielectric_constant": 2.43, "static_dielectric_constant": 5.36, "mean_born_charges_e": {"Al": 2.68, "Ca": 2.33, "O": -1.67, "Si": 3.17}}, "run_times": ["r²SCAN+rVV10 relaxation, perturbation theory with a field and Allen–Feldman sums in our DFT code (99 atoms): 347 s on 16 vCPUs (AMD EPYC)."]}